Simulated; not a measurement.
{"formula": "Sr3Ga2O6", "space_group": "I4/mmm", "property": "point defect", "of": {"defect": "O vacancy", "site": ["O", "8g", 0, 0.5, 0.0845]}, "method": {"name": "DD-RSH-CAM supercell at one k-point, with the atoms held where r²SCAN left them after a search in PBEsol, and corrected for its size", "program": "VASP 6.6.1, with our DFT code for the band gap and the permittivities, and pydefect 0.10.1 for the correction", "known_error": "Seven anion vacancies' levels were 0.2 eV from measured ones on average."}, "notes": ["VASP then ran DD-RSH-CAM on four of the defect's structures and on the perfect cell, with the atoms held. Those are the states that were stable in r²SCAN or might become so, and the hybrid hasn't tested any other charge. The valence-band top is the perfect cell's highest level, moved by r²SCAN's step from its k-point to the true top, and the gap of 4.3 eV is DD-RSH-CAM's by our DFT code. DD-RSH-CAM's share of exact exchange falls from 100% at short range to 26% at long range, which is the inverse of the crystal's electronic permittivity, and is half way between at 0.3 Å.", "The remaining notes are on the crystal's structure and ground state.", "The gap in r²SCAN is typically 20 to 30% too narrow, by our tests."], "caution": "Some of these results are doubtful; see the notes after them.", "structure": {"cell": {"a": 3.851, "c": 20.169}, "sites": [["Sr", "2a", 0, 0, 0], ["Sr", "4e", 0, 0, 0.1816], ["Ga", "4e", 0, 0, 0.3962], ["O", "4e", 0, 0, 0.3037], ["O", "8g", 0, 0.5, 0.0845]], "relaxed_in": "r²SCAN", "starting_structure": "a calculated one from the Open Quantum Materials Database"}, "values": {"host_band_gap_eV": 4.33, "stable_charges": [2, 1, 0], "further_charges_may_be_stable": true, "transition_levels": [{"charges": "+2/+1", "above_valence_band_eV": 3.71, "below_conduction_band_eV": 0.62}, {"charges": "+1/0", "above_valence_band_eV": 3.83, "below_conduction_band_eV": 0.5}]}, "ground_state": {"method": "r²SCAN", "program": "our DFT code", "energy_above_hull_meV_per_atom": 16, "magnetic_order": "none"}, "notes_on_the_results": {"notes": ["Charges from +2 to 0 were calculated, in a supercell of 99 atoms whose images lie 11.6 Å apart. There, at one mean-value k-point, away from Γ, VASP relaxed eight defect structures with PBEsol, and then, with r²SCAN, the best at each charge that the defect held. A relaxation stops, often at its first step in the second functional, once it is predicted to gain under 4 meV more in the first or 8 meV in the second, and that gain is counted. One that runs out of steps may have up to 50 meV left. The size correction (after Kumagai and Oba) uses a static permittivity of 11.2 to 17.3 by axis. Of two sites it is on the one that is lowest at a charge of +2, by 1.49 eV in PBEsol. Its other charges were started only there, and on another site its levels may differ.", "As the Fermi level rises through the gap, the defect's charge goes from +2 to +1, then 0. (+2/+1) lies 3.71 eV above the valence-band top and 0.62 eV below the conduction-band bottom. (+1/0) lies 3.83 eV above the valence-band top and 0.50 eV below the conduction-band bottom. No negative state was found to be stable in the gap.", "Counting from the valence-band top, the study from r²SCAN's energies, in HSE06's gap of 2.8 eV, has (+2/+1) at 2.22 eV; (+1/0) unsettled at 2.78 eV. That puts (+2/+1) 0.63 eV below HSE06's conduction-band bottom. That study's energy at a charge of +1 isn't plain r²SCAN's, whose self-interaction tends to spread a carrier. The trapped electron's energy is taken from its orbital, as calculated in the same structure without that carrier. Not all of that study's levels are settled.", "At a charge of +2, its 2 nearest Ga (at first 1.96 Å away) move about 0.25 Å outwards. At a charge of +1, with one unpaired electron and 32% of the atoms' spin on one Ga, its 2 nearest Ga (at first 1.96 Å away) move about 0.15 Å outwards. At a charge of 0, its 2 nearest Ga (at first 1.96 Å away) move by under 0.05 Å on average.", "With self-interaction taken out, the study in r²SCAN traps an electron 0.63 eV from the conduction-band bottom, at a charge of +1. Methods can differ by half an eV or more on such a carrier, even on one structure.", "No run was made at a negative charge, since the search stops where PBEsol shows no level of the defect's own for more electrons, so such a state isn't ruled out.", "The charge +1 is stable by only 0.06 eV, which is within this method's error, so it may not be stable at all. In our tests on nine oxides of Zn, Cd or main-group metals, DD-RSH-CAM's gap was always wider than the measured one, by 0.7 eV on average. So this gap may be too wide, and levels may lie nearer one edge or both than is given."]}, "run_times": {"this_property": ["Our DFT code, r²SCAN DFPT permittivity and Born charges with their ground state (11 atoms, 100 k-points, further k-points of its own for the field's response): 11 s on 16 vCPUs (AMD EPYC).", "Our DFT code, RPA@r²SCAN dielectric matrix at one q-point with its ground state (11 atoms, 9 k-points, 1,342 empty bands, 150 eV screening cutoff): 22 s on 16 vCPUs (AMD EPYC).", "Our DFT code, DD-RSH-CAM single point (11 atoms, 72 k-points): 24 s on 16 vCPUs (AMD EPYC).", "Our DFT code, DD-RSH-CAM's screened stand-in single point with band energies (11 atoms, 72 k-points, bands at 1 k-point): 26 s on 16 vCPUs (AMD EPYC).", "Our DFT code, r²SCAN single point (11 atoms, 72 k-points): 7 s on 4 vCPUs (AMD EPYC).", "Our DFT code, HSE06 single point with band energies (11 atoms, 72 k-points, bands at 1 k-point): 27 s on 16 vCPUs (AMD EPYC).", "Our DFT code, r²SCAN single point with band energies (11 atoms, 144 k-points, bands at 4 k-points): 6 s on 4 vCPUs (AMD EPYC).", "Our DFT code, r²SCAN DFPT Γ-point phonons, permittivity and Born charges with their ground state (11 atoms, 100 k-points, further k-points of its own for the field's response): 22 s on 16 vCPUs (AMD EPYC).", "pydefect, finite-size charge corrections, 13 runs: 2 to 8 s each on 4 vCPUs, summing to 38 s.", "Its runs, timed or not, include those on the perfect crystal, and the semilocal search for the defect's structures."]}}